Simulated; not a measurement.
{"formula": "BaAl4S7", "space_group": "Pmn2_1", "property": "point defect", "of": {"defect": "Cl on S's site", "site": ["S", "2a", 0, 0.856, 0.5152]}, "method": {"name": "HSE06 supercell at one k-point, with the atoms held where r²SCAN left them after a search in PBEsol, and corrected for its size", "program": "VASP 6.6.1, with our DFT code for the band gap and the permittivities, and pydefect 0.10.1 for the correction", "known_error": "Twenty donors' levels were 0.13 eV from measured ones on average, but the eight deeper than 0.1 eV were 0.3 off and the worst 1.2."}, "notes": ["Only the nearest neighbours are listed, so longer bonds may be left out.", "The remaining notes are on the crystal's structure and ground state.", "The gap in r²SCAN is typically 20 to 30% too narrow, by our tests."], "caution": "Some of these results are doubtful; see the notes after them.", "structure": {"cell": {"a": 14.908, "b": 6.253, "c": 5.924}, "sites": [["Ba", "2a", 0, 0.1566, 0], ["Al", "4b", 0.1194, 0.6711, 0.4009], ["Al", "4b", 0.2479, 0.1848, 0.4179], ["S", "2a", 0, 0.856, 0.5152], ["S", "4b", 0.1168, 0.3283, 0.5058], ["S", "4b", 0.1193, 0.6939, 0.0232], ["S", "4b", 0.2511, 0.1672, 0.0286]], "relaxed_in": "r²SCAN", "starting_structure": "a measured one from the Crystallography Open Database"}, "values": {"host_band_gap_eV": 4.15, "stable_charges": [1, -1], "transition_levels": [{"charges": "+1/-1", "above_valence_band_eV": 3.51, "below_conduction_band_eV": 0.64}]}, "ground_state": {"method": "r²SCAN", "program": "our DFT code", "energy_above_hull_meV_per_atom": 0, "magnetic_order": "none"}, "notes_on_the_results": {"notes": ["Charges from +1 to −1 were calculated, in a supercell of 96 atoms whose images lie 12.5 Å apart. There, at one mean-value k-point, away from Γ, VASP relaxed twelve defect structures with PBEsol, and then, with r²SCAN, the best at each charge that the defect held. A relaxation stops, often at its first step in the second functional, once it is predicted to gain under 4 meV more in the first or 8 meV in the second, and that gain is counted. One that runs out of steps may have up to 50 meV left. The size correction (after Kumagai and Oba) uses a static permittivity of 11.4 to 14.5 by axis. Of three sites it is on the one that is lowest at a charge of +1, by 0.20 and 0.80 eV in PBEsol. Its other charges were started only there, and on another site its levels may differ. Of the four sites that S has, only three were calculated.", "VASP then ran HSE06 on four of the defect's structures and on the perfect cell, with the atoms held. Those are the states that were stable in r²SCAN or might become so, and the hybrid hasn't tested any other charge. The valence-band top is the perfect cell's highest level, moved by r²SCAN's step from its k-point to the true top, and the gap of 4.2 eV is HSE06's by our DFT code.", "As the Fermi level rises through the gap, the defect's charge goes from +1 to −1. (+1/−1) lies 3.51 eV above the valence-band top and 0.64 eV below the conduction-band bottom. It takes more than one electron at once (negative U), and there the charge 0 lies 0.10 eV higher.", "Counting from the valence-band top, the study from r²SCAN's energies, in the same gap, has (+1/−1) at 3.57 eV.", "At a charge of +1, it has 2 Al at 2.31 Å, where S had 2 Al at 2.23 Å. At a charge of −1, it has 2 Al at 2.43 to 2.57 Å and 1 Ba at 3.10 Å, where S had 2 Al at 2.23 Å, and lies 0.7 Å off the site.", "HSE06 often makes so wide a gap too narrow, by a few tenths of an eV or, in the widest, by over 2 eV, so levels may lie further from one edge or both than is given, and one just inside the true gap may be missed."]}, "run_times": {"this_property": ["Our DFT code, r²SCAN single point (24 atoms, 18 k-points): 18 s on 4 vCPUs (AMD EPYC).", "Our DFT code, HSE06 single point with band energies (24 atoms, 12 k-points, bands at 3 k-points): 92 s on 16 vCPUs (AMD EPYC).", "Our DFT code, r²SCAN single point with band energies (24 atoms, 36 k-points, bands at 4 k-points): 26 s on 4 vCPUs (AMD EPYC).", "Our DFT code, r²SCAN DFPT Γ-point phonons, permittivity and Born charges with their ground state (24 atoms, 18 k-points, further k-points of its own for the field's response): 72 s on 16 vCPUs (AMD EPYC).", "Our DFT code, r²SCAN DFPT Γ-point phonons with their ground state (24 atoms, 72 k-points): 2.1 min on 16 vCPUs (AMD EPYC).", "pydefect, finite-size charge corrections, 16 runs: 2 to 6 s each on 4 vCPUs, summing to 50 s.", "Its runs, timed or not, include those on the perfect crystal, and the semilocal search for the defect's structures."]}}